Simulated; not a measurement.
{"formula": "Rb2AgInAs2", "space_group": "Ibam", "property": "electric field gradients and quadrupole couplings", "method": {"name": "r²SCAN+rVV10", "program": "dft", "known_error": "In our tests on 74 crystals, 83 quadrupole couplings of various elements lay typically 10% from the measured ones, and within 25% four times in five, though small ones can be far off."}, "notes": ["The gradients are for atoms at rest. Vzz is the tensor's principal value of largest size. A coupling is the size of eQVzz/h, for the isotope's tabulated quadrupole moment Q (Stone, IAEA, INDC(NDS)-0833, 2021).", "Spin–orbit coupling is left out, which can move the gradients at and beside In. In our tests it moved some heavy elements' by next to nothing, and Bi's in Bi₂Se₃ by over half."], "caution": "The crystal's structure or ground state is in some doubt; see the notes after the results.", "values": {"sites": {"Rb": {"Vzz_1e21_V_per_m2": -1.2, "asymmetry": 0.62, "isotope": "87Rb", "quadrupole_coupling_size_MHz": 3.88, "highest_NQR_line_MHz": 2.06}, "Ag": {"Vzz_1e21_V_per_m2": 2.74, "asymmetry": 0.53}, "In": {"Vzz_1e21_V_per_m2": -2.4, "asymmetry": 0.16, "isotope": "115In", "quadrupole_coupling_size_MHz": 44.8, "highest_NQR_line_MHz": 7.45}, "As": {"Vzz_1e21_V_per_m2": -6.65, "asymmetry": 0.11, "Vzz_axis": "at 85° to its shortest bond (to In)", "isotope": "75As", "quadrupole_coupling_size_MHz": 50.0, "highest_NQR_line_MHz": 25.0}}}, "structure": {"cell": {"a": 6.463, "b": 16.159, "c": 6.551}, "sites": [["Rb", "8j", 0.2286, 0.1742, 0], ["Ag", "4a", 0, 0, 0.25], ["In", "4b", 0.5, 0, 0.25], ["As", "8j", 0.2329, 0.4029, 0]], "relaxed_in": "r²SCAN+rVV10", "starting_structure": "a calculated one from the Alexandria database"}, "ground_state": {"method": "r²SCAN+rVV10", "program": "dft", "energy_above_hull_meV_per_atom": 28, "magnetic_order": "none"}, "notes_on_the_results": {"notes": ["Among the atoms of As, Vzz lies along 2 different directions.", "By Löwdin's projections, As's p orbital along the axis of Vzz holds 1.55 electrons, and the two across it 1.34 each on average. These counts move charge from anions to cations, so they compare only between sites with like neighbours, and to about 0.03 electron. In our tests such counts followed large changes of a gradient, but not always those of about 10%.", "The remaining notes are on the crystal's structure and ground state.", "At its size, the gap in r²SCAN+rVV10 is typically 20 to 40% too narrow, by our tests, and can be under half the real one."]}, "run_times": {"this_property": ["r²SCAN+rVV10 single point with electric field gradients (12 atoms, 120 k-points): 43 s on 4 vCPUs (Intel Xeon).", "r²SCAN+rVV10 single point (12 atoms, 120 k-points): 54 s on 4 vCPUs (Intel Xeon).", "Together these used 6.5 vCPU-minutes."]}}